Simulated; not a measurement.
{"formula": "Cd6PdO8", "space_group": "Fm-3m", "property": "effective masses", "method": {"name": "r²SCAN without spin–orbit coupling or phonons, as the bare bands' conductivity masses, averaged over each edge's carriers at 300 K", "program": "The DFT code and BoltzTraP2 26.3.1"}, "notes": ["The distance to the next band is the least at one k-point, among the states within 0.1 eV of the edge.", "Spin–orbit coupling splits a degenerate valence top, and in our tests on nine cubic crystals made the holes' density-of-states mass 1.8 times lighter.", "The remaining notes are on the crystal's structure and ground state.", "The gap of an oxide of Zn, Cd, In or tetravalent Sn in r²SCAN is often half the real one."], "caution": "Some of these results are doubtful; see the notes after them.", "values": {"electron_mass_mₑ": 0.23, "electron_density_of_states_mass_mₑ": 0.23, "effective_density_of_conduction_states_at_300_K_per_cm3": 2.7e+18, "conduction_bottom_at": "Γ", "distance_to_the_next_conduction_band_eV": 1.8, "hole_mass_mₑ": 1.1, "hole_density_of_states_mass_mₑ": 2.3, "effective_density_of_valence_states_at_300_K_per_cm3": 9e+19, "valence_top_at": "Γ", "distance_to_the_next_valence_band_eV": 0.0}, "structure": {"cell": {"a": 9.314}, "sites": [["Cd", "24d", 0, 0.25, 0.25], ["Pd", "4a", 0, 0, 0], ["O", "8c", 0.25, 0.25, 0.25], ["O", "24e", 0.217, 0, 0]], "relaxed_in": "r²SCAN", "starting_structure": "a calculated one, made by putting other elements into a structure from the Materials Project or the Crystallography Open Database and relaxing it with the learned potential PET-OMat"}, "ground_state": {"method": "r²SCAN", "program": "dft", "energy_above_hull_meV_per_atom": 0, "magnetic_order": "none"}, "notes_on_the_results": {"notes": ["Three bands meet at the valence top, to within 5 meV.", "The gap of these bands, 0.57 eV, is well under HSE06's with spin–orbit coupling, 1.48, so a light band's mass is probably too light."], "on_the_method": {"known_error": "These bands' gap is far from HSE06's, which our tests don't cover, and a light band's mass can then be off by a factor of two or more."}}, "run_times": {"this_property": ["r²SCAN single point with band energies, 4 runs (15 atoms, 5×5×5 k-mesh): from 10 s (bands at 20 k-points) to 38 s (bands at 55 k-points) on 4 vCPUs (Intel Xeon), summing to 93 s.", "r²SCAN single point with band energies, 2 runs (15 atoms, 5×5×5 k-mesh, bands at 320 k-points): 9 to 13 s each on 16 vCPUs (AMD EPYC).", "BoltzTraP2, band interpolation and Boltzmann transport (15 atoms, 7 bands, 139 irreducible k-points): 7 s on 4 vCPUs (AMD EPYC).", "Together these used 13 vCPU-minutes."]}}